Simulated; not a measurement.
{"formula": "Cs6Au5H", "space_group": "C2/m", "property": "relaxed structure and formation energy", "method": {"name": "r²SCAN", "program": "our DFT code", "known_error": "On alloys and other crystals with few anions or none in our tests, it missed measured formation enthalpies by 0.05 eV per atom and volumes by 1.5% on average. Its competing phases and elements may have used any of our builds. Put on one zero, their energies agreed within 0.13 meV per atom in nine of ten, but about one magnetic run in fifty ended in another state."}, "notes": ["A learned potential took the relaxation's first steps, and DFT finished it. No distortion of lower symmetry was looked for, except any that an order of spins or orbitals brings, so the crystal may be unstable against one.", "The values with spin–orbit coupling rest on a further run, with no atom moved. All the others leave it out. In our tests on six compounds, our DFT code and VASP differed by 0.01 eV per atom on average in the coupling's effect on the formation energy.", "The hull is built from a list of measured and predicted phases of these elements, in the same method. Most of those were relaxed by a learned potential and then loosely by DFT, which in a few left the potential's cell as it was.", "In our tests the cohesive energies of 22 transition metals missed by 0.4 eV per atom on average, and a compound carries its elements' errors in proportion.", "A label such as Cs1 counts that element's sites, in the structure's order.", "The formation energy is relative to bcc Cs, fcc Au and H₂ molecules.", "Our list of phases has no other structure of this formula, so none was compared.", "In an intermetallic compound, boride, carbide or silicide of a transition metal, the gap in r²SCAN can be too wide as well as too narrow."], "structure": {"cell": {"a": 8.775, "b": 15.145, "c": 8.738, "beta": 109.53}, "sites": [["Cs", "4i", 0.2674, 0, 0.7419], ["Cs", "8j", 0.2358, 0.3431, 0.7379], ["Au", "2a", 0, 0, 0], ["Au", "4g", 0, 0.3258, 0], ["Au", "4h", 0, 0.1653, 0.5], ["H", "2d", 0, 0.5, 0.5]], "relaxed_in": "r²SCAN", "before_relaxation": {"source": "a calculated one from the Alexandria database", "space_group": "C2/m", "cell": {"a": 8.908, "b": 15.334, "c": 8.856, "beta": 109.44}, "sites": [["Cs", "4i", 0.2674, 0, 0.7396], ["Cs", "8j", 0.2361, 0.3432, 0.7386], ["Au", "2a", 0, 0, 0], ["Au", "4g", 0, 0.328, 0], ["Au", "4h", 0, 0.1657, 0.5], ["H", "2d", 0, 0.5, 0.5]]}}, "values": {"formation_energy_eV_per_atom": -0.285, "energy_above_hull_meV_per_atom": 64, "cohesive_energy_eV_per_atom": 2.25, "band_gap_eV": 2.01, "gap_is_direct": true, "least_direct_gap_eV": 2.01, "density_g_per_cm3": 5.41, "volume_Å3_per_atom": 45.61, "magnetic_order": "none", "formation_energy_with_spin_orbit_eV_per_atom": -0.232, "band_gap_with_spin_orbit_eV": 1.95, "least_direct_gap_with_spin_orbit_eV": 1.95, "dimensions_of_bonding": 3, "is_polar": false, "nearest_neighbours_Å": {"Cs–H": 3.37, "Cs–Au": 3.57}, "neighbours": {"Cs1": "1 H at 3.39 Å and 5 Au (2 at 3.60, 2 at 3.62 and 1 at 3.76 Å)", "Cs2": "1 H at 3.37 Å and 5 Au (2 at 3.57, 2 at 3.60 and 1 at 3.69 Å)", "Au1": "6 Cs (4 at 3.57 and 2 at 3.76 Å) [octahedron, angles 84 to 96°]", "Au2": "6 Cs (2 at 3.57, 2 at 3.62 and 2 at 3.69 Å) [octahedron, angles 83 to 94°]", "Au3": "6 Cs at 3.60 Å [octahedron, angles 83 to 93°]", "H": "6 Cs (4 at 3.37 and 2 at 3.39 Å) [HCs₆ octahedron]"}, "lowest_mixture_of_other_formulas": [{"formula": "CsAu", "space_group": "Cmcm", "share_of_atoms": 0.833, "formation_energy_eV_per_atom": -0.366, "structure_is_from": "Alexandria"}, {"formula": "CsH", "space_group": "Fm-3m", "share_of_atoms": 0.167, "formation_energy_eV_per_atom": -0.26, "structure_is_from": "the Materials Project"}], "energy_above_that_mixture_meV_per_atom": 64}, "notes_on_the_results": {"notes": ["The CsAu in the mixture lies 6 meV per atom below a measured form, which is in space group Pm-3m (COD 1517937).", "The relaxed crystal is itself among the listed phases, one from Alexandria.", "No moments survive from a start with parallel spins.", "The band gap is direct, at Γ."]}, "run_times": {"relaxation_and_ground_state": ["The learned potential PET-MAD, first guess at the structure, which DFT may not use (12 atoms): 14 s on 4 vCPUs (AMD EPYC).", "Our DFT code, r²SCAN single point, 2 runs (12 atoms): 16 s (18 k-points) and 34 s (3×3×3 k-mesh, spin-polarised) on 4 vCPUs (Intel Xeon).", "Our DFT code, r²SCAN relaxation, 2 runs (12 atoms): 10 s (3×3×3 k-mesh, 5 steps) and 14 s (80 k-points, 2 steps) on 16 vCPUs (Intel Xeon).", "Our DFT code, r²SCAN single point with band energies, 2 runs (12 atoms, 3×3×3 k-mesh): 10 s (bands at 33 k-points) and 13 s (bands at 52 k-points) on 16 vCPUs (Intel Xeon).", "Our DFT code, r²SCAN+SOC single point with band energies (12 atoms, 18 k-points, bands at 7 k-points): 22 s on 16 vCPUs (Intel Xeon).", "Together these used 23 vCPU-minutes."]}}